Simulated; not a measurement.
{"formula": "ScZr5In2", "space_group": "Pbam", "property": "plasma frequency and Fermi velocity", "method": {"name": "r²SCAN", "program": "The DFT code and BoltzTraP2 26.3.1", "known_error": "In our tests on 28 metals, its plasma frequencies missed the measured ones by 13% in the median and were mostly too high, most of all in the magnets Fe and FeSn, at 1.7 and 2.6 times the measured."}, "notes": ["BoltzTraP2 interpolated the bands from 1815 irreducible k-points. The sums over the Fermi surface are at 300 K, without spin–orbit coupling. The plasma frequency is Drude's, unscreened. All electrons are taken to have one mean free path λ, which isn't calculated. Correlations that make electrons heavier are left out."], "values": {"plasma_frequency_eV": 2.7, "rms_fermi_velocity_1e5_m_per_s": 2.58, "resistivity_times_mean_free_path_1e-16_ohm_m2": 18.5, "lowest_plasma_frequency_eV": 2.47, "highest_plasma_frequency_eV": 2.97, "resistivity_times_mean_free_path_along_best_axis_1e-16_ohm_m2": 16.2, "resistivity_times_mean_free_path_along_worst_axis_1e-16_ohm_m2": 22.4}, "structure": {"cell": {"a": 6.335, "b": 12.621, "c": 4.463}, "sites": [["Sc", "2a", 0, 0, 0], ["Zr", "2c", 0, 0.5, 0], ["Zr", "4g", 0.0089, 0.2505, 0], ["Zr", "4h", 0.2418, 0.6284, 0.5], ["In", "4h", 0.2431, 0.8772, 0.5]], "relaxed_in": "r²SCAN", "starting_structure": "a calculated one from the Alexandria database"}, "ground_state": {"method": "r²SCAN", "program": "dft", "energy_above_hull_meV_per_atom": 18, "magnetic_order": "none"}, "notes_on_the_results": {"notes": ["The plasma frequency is 2.97 eV along c, 2.65 along a and 2.47 along b, with a root mean square of 2.70. On their own k-mesh, these sums have 0.94 states per eV and atom at the Fermi level.", "The resistivity times λ is 16.2 × 10⁻¹⁶ Ω m² along c, 18.0 along a and 22.4 along b, with a harmonic mean of 18.5."]}, "run_times": {"this_property": ["r²SCAN single point with band energies, 10 runs (16 atoms, 120 k-points): from 17 s (bands at 50 k-points) to 2.6 min (bands at 907 k-points) on 16 vCPUs (AMD EPYC), summing to 9.0 min.", "BoltzTraP2, band interpolation and Boltzmann transport, 5 runs (16 atoms, 12 bands): from 6 s (50 irreducible k-points) to 37 s (1,815 irreducible k-points) on 4 vCPUs (AMD EPYC), summing to 65 s.", "Together these used 2.5 vCPU-hours."]}}